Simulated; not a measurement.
{"fragment": "SiHCl3", "formula": "SiHCl3", "covered_by": "Cl*, 10 in the cell, or 8.5 a nm²", "face": "CoSi(100)", "about": "Part of a network of reactions for the thermal atomic layer deposition of CoSi on itself. The slab was cut from the crystal at rev-vdW-DF2's lattice (a = 4.419 Å), and is 7.5 Å thick, with its lowest 50% of atoms held and Co and Si outermost. In rev-vdW-DF2 it had the lowest surface energy, by only 1 to 3%, of 29 endings of 6 low-index faces that aren't polar, each in its smallest cell, at chemical potentials midway between those of the film's equilibria with its two neighbouring solids. In rev-vdW-DF2's tests of this slab with Cl, CO and an adatom, a finer k-mesh than the energies' moved an energy of adsorption by up to 0.008 eV (0.5%), a wider cell (where the site was the same) by 0.005 eV (0.3%), and more held layers by 0.01 eV (0.7%), where the percentages are of those energies' mean size. The clean slab has no moment in rev-vdW-DF2, but r²SCAN+rVV10 has a magnetic state that is 20 meV an atom lower, which isn't used.", "method": "Plane-wave PAW DFT in our DFT code. rev-vdW-DF2 made the structures and vibrations, from starts that learned potentials proposed, and r²SCAN+rVV10, optB88-vdW and RPBE are single points on those structures. optB88-vdW is close kin to rev-vdW-DF2, so their agreement shows little. RPBE has no dispersion, so it binds large fragments too weakly, to the slab and to each other. A star marks what is adsorbed. Energies are electronic, with no zero-point energy unless they say so. PET-MAD ran with D3 dispersion. The slab is Co48Si48, with its lowest 48 atoms held, in a cell of 1.17 nm² by 27.5 Å, with a dipole correction. Its k-mesh is 2×2 shifted for structures and 3×3 for energies, which are extrapolated from a Gaussian smearing of 0.2 eV. Each energy had a search for lower electronic states. rev-vdW-DF2's also tested for a magnet, and the other methods have spin only where it found one. In a bond or a structure the slab's atoms are marked (s) and the layer's (l), and z is from the slab's highest atom under the layer alone. Atoms count as bonded within 1.22 times the sum of their covalent radii plus 0.1 Å, and hollows of different stacking aren't told apart. Wavenumbers are with the slab held still, so by the reduced mass the stretch of a bond to one of its atoms is too low, by up to about half where that atom is much the lighter. The layer is held still too, so the stretch of a heavy atom's bond to one of its light atoms can be several times too low. The layer's copies are spectators, and whatever the equation names is added to them. Every structure has that same count, which stay whole on the slab but are arranged anew, and its energy is taken against the layer alone, as its own search arranged it, which needn't be the lowest way. What is added can squeeze the spectators into the rest of a small cell, which can cost more than on a wide face at this coverage. Only a metal atom that is added, bare or in a complex, may bond to spectators, and not if one of its ligands is their like. Any other bond to one counts as another species, and so as another step. Whether such a layer would form, or last at a process's temperature, isn't tested here.", "the_layer_alone_in_rev-vdW-DF2": {"copies_by_their_bonds": {"Cl to 1 Co and 1 Si": 8, "Cl to 1 Si": 2}, "it_rebuilds_the_face": "It moves atoms of the slab by up to about 1.1 Å."}, "known_errors": ["Against 9 binding energies of H, O and small molecules on Ru, Rh and Ir, derived from measurements, the mean absolute error was 0.33 eV (29% of the mean size) in rev-vdW-DF2, 0.49 (43%) in r²SCAN+rVV10, 0.33 (29%) in optB88-vdW and 0.29 (25%) in RPBE. In rev-vdW-DF2, all of them were too strong. RPBE's error is mostly that of NH₃ and two alkanes, which it binds too weakly or not at all. In rev-vdW-DF2, 7 differences between them of over 0.2 eV (0.61 on average) were 25% off, and 100% had the right sign. So rev-vdW-DF2 missed our pass mark (0.2 eV and 25%, with differences under 50% off and 85% right in sign). Trends between faces are barely tested. No measured case had a halogen, a precursor or a large ligand, or was on Mo or a compound.", "That check is of clean faces. Among spectators only two values were checked, water's binding among O on Ru and CO's barrier to burning among O on Rh (with 0.44 of a layer, against the measured 0.5), and the mean absolute error was 0.18 eV (20% of the mean size) in rev-vdW-DF2, 0.33 (37%) in r²SCAN+rVV10, 0.18 (21%) in optB88-vdW and 0.27 (30%) in RPBE. These are too few for a pass.", "A lower arrangement may exist. A fragment that is no step's reactant has seldom had such a start.", "Of 161 random states and tops on covered faces, a search twice as long from another seed found one lower by over 0.1 eV for 29 (18%), by 1.12 eV at most, and only a higher one for 25. It found one for 1 of the 2 that had none.", "In 14 random cases with no spin in the narrower cells, VASP's r²SCAN+rVV10 gave the saddles' heights over their two ends within 0.008 eV of this program's on average (1.0% of their mean size), and 0.04 eV at worst."], "search": "The learned potential PET-MAD relaxed 112 starts, and then 144 changes to the lowest. The starts brought the free molecule down onto the layer or into a hole in it, or took its poses from the clean face, so a lower form may lie behind a barrier. Some were set aside, as it broke up (8 starts); one of the slab's atoms left its site (6 starts); it bonded to a spectator (2 starts); a spectator rose out of contact with the slab (1 start); two spectators came within bonding distance (1 start). Another learned potential relaxed the lowest again. DFT relaxed 5 of the proposed structures.", "reaction": "SiHCl3(g) → SiHCl3*", "its_energy_eV": {"covered": {"rev-vdW-DF2": -0.35, "r²SCAN+rVV10": -0.37, "optB88-vdW": -0.48, "RPBE": 0.21, "range": "0.69 eV, 196% of their mean size (0.13 eV without RPBE)", "signs": "differ, but only by RPBE's"}, "clean": {"r²SCAN+rVV10": -1.27, "optB88-vdW": -1.19, "RPBE": 0.01}}, "rise_from_the_clean_face_eV": {"r²SCAN+rVV10": 0.89, "optB88-vdW": 0.71, "RPBE": 0.2, "signs": "agree"}, "in_rev-vdW-DF2": {"bonded": "it lies clear of the slab", "bonded_on_the_clean_face": "Si to 1 Co; Cl to 1 Co (×2)", "bonds_to_the_slab_Å": "none, and the nearest contact is 3.77 Å", "own_bonds_Å": {"Cl1–Si2": 2.05, "Si2–H3": 1.47, "Si2–Cl4": 2.04, "Si2–Cl5": 2.04}, "bader_charge_e": 0.0, "bader_charges_e": {"Cl1": -0.73, "Si2": 2.8, "H3": -0.61, "Cl4": -0.73, "Cl5": -0.73}, "work_function_eV": {"the_layer_alone": 5.66, "with_it": 5.87}, "wavenumbers_cm-1": "11 15 18 34 38 54 164 166 238 466 564 569 767 784 2256", "to_the_nearest_spectators_Å": ["H3–Cl(l) 2.95", "Cl1–Cl(l) 3.60", "Cl4–Cl(l) 3.97"], "structure_Å": "Cl1 0.00 0.00 4.14; Si2 0.94 -1.81 3.98; H3 1.19 -2.12 2.56; Cl4 -0.24 -3.27 4.79; Cl5 2.73 -1.73 4.97; Cl(l) 0.64 -4.64 1.12; Cl(l) 0.22 -0.22 0.55; Cl(l) -2.30 -2.76 1.44"}, "notes": ["SiHCl3* is bound differently on the clean face (Si to 1 Co; Cl to 1 Co (×2)), so the two faces' values are of unlike states."], "doubts": ["Some of these results are doubtful; see the notes after them."], "notes_on_the_results": {"doubts": ["SiHCl3*, with the layer, moves an atom of the slab by about 1.15 Å, so it doesn't simply lie on the face as that was cut.", "SiHCl3* on the clean face has a pose 0.54 eV lower in rev-vdW-DF2 that counts as broken, though its Si–H distance is only 1.91 Å, so its energy depends on where a bond is taken to end.", "In rev-vdW-DF2 4 of 5 starts of SiHCl3* on the clean face didn't stay as they were. The lowest of those became SiCl3* + H*, 0.54 eV below the given state, which may be short-lived.", "On PET-MAD 16 of 112 starts of SiHCl3* on the clean face broke up, so it may split as it lands. Its state is only the lowest that stayed whole."]}, "run_times": ["a search for a fragment's layers with the learned potential PET-MAD (114 atoms): 3,923 s on 16 vCPUs (AMD EPYC).", "anneals by molecular dynamics, and relaxations with a learned potential, and not DFT (106 atoms): 85 s on one shared H100.", "relaxations with a learned potential, and not DFT, 2 runs (106 to 111 atoms): 1 s each on one shared H100.", "rev-vdW-DF2 relaxation of a slab in our DFT code, 9 runs (106 to 111 atoms): 100 to 620 s each on 16 vCPUs (AMD EPYC, Intel Xeon).", "rev-vdW-DF2 single point on a slab in our DFT code, with a search for lower electronic states, 6 runs (106 to 111 atoms): 36 to 1,283 s each on 16 vCPUs (AMD EPYC, Intel Xeon).", "a search for a fragment's poses with the learned potential PET-MAD (101 atoms): 1,091 s on 16 vCPUs (AMD EPYC).", "a search for a fragment's poses among spectators with the learned potential PET-MAD (111 atoms): 1,781 s on 16 vCPUs (AMD EPYC).", "r²SCAN+rVV10 single point on a slab in our DFT code, with a search for lower electronic states, 4 runs (106 to 111 atoms): 140 to 275 s each on 16 vCPUs (AMD EPYC).", "optB88-vdW single point on a slab in our DFT code, with a search for lower electronic states, 4 runs (106 to 111 atoms): 56 to 95 s each on 16 vCPUs (AMD EPYC, Intel Xeon).", "RPBE single point on a slab in our DFT code, with a search for lower electronic states, 4 runs (106 to 111 atoms): 47 to 165 s each on 16 vCPUs (AMD EPYC, Intel Xeon).", "rev-vdW-DF2 force constants of an adsorbate by finite differences in our DFT code (111 atoms): 1,164 s on 16 vCPUs (Intel Xeon).", "rev-vdW-DF2 relaxation with a molecule's height held in our DFT code, with the learned potential PET-MAD choosing the steps, 2 runs (111 atoms): 81 to 94 s each on 16 vCPUs (AMD EPYC)."]}